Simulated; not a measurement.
{"formula": "Rb3TiF7", "space_group": "P4/mbm", "property": "surface energy and band edges", "of": {"face": "(1 1 0)", "termination": "half a plane of Rb2F2, with Rb at 0.69 Å beneath it as cut"}, "method": {"name": "r²SCAN on a slab, with HSE06 for the band edges that are marked so", "program": "dft", "known_error": "In our tests on ten faces, ionisation energies were on average 0.4 eV off in HSE06 and 0.8 in r²SCAN, and up to 1.1 and 1.7 too low (MgO), and seven faces' affinities 0.3 and 0.4 eV off on average, and up to 0.9 and 1.2; the surface energy is untested."}, "notes": ["The band edges are the crystal's own, and leave out the face's states in the gap.", "The cut leaves half of one plane on each side, and a face that ends in a whole plane can have very different values.", "The cut breaks 17.7 Rb–F (2.77 to 3.02 Å) bonds per nm², for the two new faces together.", "The slab is bare and stoichiometric. A learned potential (PET-OMat) chose its cut and starting positions, from which r²SCAN relaxed it, with its middle held. A reconstruction may have been missed.", "The remaining notes are on the crystal's structure and ground state.", "The gap of a halide in r²SCAN is typically 25 to 35% too narrow, by our tests."], "values": {"surface_energy_J_per_m2": 0.25, "ionisation_energy_eV": 6.13, "electron_affinity_eV": 2.44, "ionisation_energy_hse06_eV": 7.18, "electron_affinity_hse06_eV": 1.89, "gap_at_face_eV": 3.34, "filled_surface_states_above_valence_top_eV": 0.18, "empty_surface_states_below_conduction_bottom_eV": 0.17, "tensile_surface_stress_averaged_over_directions_N_per_m": 0.0, "outer_atoms_move_out_from_slab_middle_A": {"Rb": -0.43, "F": -0.36}}, "structure": {"cell": {"a": 8.075, "c": 5.949}, "sites": [["Rb", "2a", 0, 0, 0], ["Rb", "4h", 0.1898, 0.6898, 0.5], ["Ti", "2d", 0, 0.5, 0], ["F", "2b", 0, 0, 0.5], ["F", "4g", 0.1636, 0.6636, 0], ["F", "8k", 0.3863, 0.8863, 0.2263]], "relaxed_in": "r²SCAN", "starting_structure": "a measured one from the Crystallography Open Database", "slab": {"atoms": 66, "thickness_A": 17.1, "surface_cell": {"a": 5.95, "b": 11.42, "gamma": 90.0}}}, "ground_state": {"method": "r²SCAN", "program": "dft", "energy_above_hull_meV_per_atom": 7, "magnetic_order": "none"}, "run_times": {"this_property": ["The learned potential PET-OMat, first guess at the structure, which DFT may not use (22 atoms): 11 s on 4 vCPUs (AMD EPYC).", "The learned potential PET-OMat, screening and relaxations of candidate slabs, 3 runs (at most 128 atoms): from 2.2 min (1 face) to 17 min (14 faces) on 16 vCPUs, summing to 24 min.", "r²SCAN relaxation in a fixed cell, 5 runs (cell with vacuum): from 24 s (44 atoms, 6 k-points, 5 steps) to 45 s (66 atoms, 4 k-points, 7 steps) on 16 vCPUs (AMD EPYC), summing to 3.0 min.", "r²SCAN single point, 6 runs (cell with vacuum): from 20 s (44 atoms, 12 k-points) to 69 s (110 atoms, 6 k-points) on 16 vCPUs (AMD EPYC), summing to 3.4 min.", "r²SCAN single point, 5 runs: from 11 s (22 atoms, 36 k-points) to 53 s (44 atoms, 6 k-points, cell with vacuum) on 4 vCPUs, summing to 2.3 min.", "r²SCAN single point with band energies, 2 runs (66 atoms, cell with vacuum): 54 s (12 k-points, bands at 22 k-points) and 66 s (8 k-points, bands at 18 k-points) on 16 vCPUs (AMD EPYC).", "r²SCAN single point with band energies (22 atoms, 16 k-points, bands at 1 k-point): 11 s on 4 vCPUs (Intel Xeon).", "HSE06 single point (22 atoms, 16 k-points): 17 s on 16 vCPUs (AMD EPYC).", "HSE06 single point, 2 runs (44 atoms, 6 k-points, cell with vacuum): 86 s to 1.8 min each on 16 vCPUs.", "Together these used 9.7 vCPU-hours.", "These runs were for 3 cuts of its faces together."]}}